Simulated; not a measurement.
{"formula": "La2PtAu3Ga4", "space_group": "P-4m2", "property": "optical response and colour of a metal", "method": {"name": "r²SCAN", "program": "dft", "known_error": "In our tests on 21 metals, its reflectance near 633 nm missed the measured one by 4 percentage points in the median, but by 19 to 28 in copper, TiN and AuAl₂, and in an earlier test by 38 in VN."}, "notes": ["The spectrum is that of independent particles, without local fields or spin–orbit coupling. The free electrons' damping isn't calculated, but taken as 0.1 eV. The transitions between bands are smeared by 0.1 eV, and their lifetimes, which would smooth peaks and dips, are left out.", "A reflectance is a flat surface's at normal incidence, and the colour is that of its mirror reflection in daylight. They and ε are means over polarisations. The film is free-standing and has that mean ε, and the sunlight is AM1.5G. The sphere is far smaller than the wavelength, and a value for a range is a mean over photon energy.", "r²SCAN puts the filled d bands of Au too high, so any transitions from them begin too low, in a true metal by some tenths of an eV. r²SCAN misplaces the f levels of La, so the transitions from or to them are unreliable.", "The lowest plasmon is taken as the first energy at which ε₁ rises through zero with an ε₂ under 2, or under 5 if that zero is sharp. The strongest peak of energy loss can lie far higher. Over 8 eV ε₁ often grazes zero, so the plasmon can be many eV wide, and another zero could have counted. Its energy hasn't been tested against measurement."], "structure": {"cell": {"a": 4.443, "c": 10.387}, "sites": [["La", "2g", 0, 0.5, 0.2492], ["Pt", "1a", 0, 0, 0], ["Au", "1b", 0.5, 0.5, 0], ["Au", "2g", 0, 0.5, 0.6317], ["Ga", "1c", 0.5, 0.5, 0.5], ["Ga", "1d", 0, 0, 0.5], ["Ga", "2g", 0, 0.5, 0.8761]], "relaxed_in": "r²SCAN", "starting_structure": "a calculated one from the Alexandria database"}, "values": {"unscreened_plasma_energy_of_free_electrons_eV": 4.38, "least_unscreened_plasma_energy_over_polarisations_eV": 2.39, "polarisation_of_plasmon_and_onset": "across c", "lowest_plasmon_eV": 12.71, "interband_onset_eV": null, "reflectance_percent": {"450 nm": 46, "550 nm": 59, "633 nm": 59, "650 nm": 60}, "permittivity_at_633_nm": {"ε1": -5.4, "ε2": 17}, "interband_ε2": {"0.5 eV": 98, "0.75 eV": 49, "1 eV": 36, "1.25 eV": 23, "1.5 eV": 21, "2 eV": 17, "3 eV": 7.6, "5 eV": 7.6}, "plasmonic_quality_−ε1/ε2_at_633_nm": 0.32, "colour_CIELAB": {"L*": 81, "a*": -4, "b*": 12, "C*": 12}, "sunlight_absorbed_by_an_opaque_piece_percent": 37, "daylight_through_a_10_nm_film_percent": 30, "width_of_hyperbolic_range_eV": 0.0, "absorption_of_a_small_sphere_in_water_um2_per_um3": {"400 to 700 nm": 24, "700 to 1350 nm": 5.3}, "mean_interband_ε2_from_800_to_2500_nm": 40}, "ground_state": {"method": "r²SCAN", "program": "dft", "energy_above_hull_meV_per_atom": 27, "magnetic_order": "none"}, "notes_on_the_results": {"notes": ["The free electrons' plasma energy is 4.38 eV (5.1 across c and 2.4 along c). The plasmon is given for light polarised across c, where the crystal conducts best. That polarisation's ε₁ first rises through zero at 3.48 eV, but with an ε₂ of 7.7 that is too damped to count as a plasmon. The lowest zero that is sharp, or has little loss, is the plasmon at 12.71 eV.", "Up to 8 eV, the mean ε₂ of the transitions between bands has a local peak of 9.6 at 4.5 eV. For light polarised across c, the ε₂ of the transitions between bands is already over 1 at 0.3 eV, the lowest energy that is looked at, so no onset is given. A clear window, in which it stays under 1 just above the plasmon, is looked for only where the plasmon lies under 5 eV.", "The absorption of a small sphere of it in water has no strong, clear peak between 0.5 and 5 eV, but rises to 69 μm² per μm³ by 5 eV. The sphere's plasmon needs ε₁ near −3.5 and a small ε₂.", "From 2.62 eV to 3.47 eV, ε₁ is negative for one polarisation and positive for another, and that is the widest of several such stretches. But to count as hyperbolic it has to be larger in size than ε₂ in both, and no such range is 0.05 eV wide. Within that stretch it comes nearest at 2.97 eV, where ε is −1.7 + 7.3i across c and 2.0 + 8.5i along c."]}, "run_times": {"this_property": ["r²SCAN single point with independent-particle optics (10 atoms, 294 k-points, 147-point k-mesh for the optics, 166 bands, k·p interpolation between the k-points): 2.0 min on 4 vCPUs (AMD EPYC)."]}}